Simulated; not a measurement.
{"formula": "PbGdAuTe3", "space_group": "Cmcm", "property": "electric field gradients and quadrupole couplings", "method": {"name": "r²SCAN+rVV10", "program": "dft", "known_error": "These runs use the DFT code's usual PAW data, as the ground state did."}, "notes": ["The gradients are for atoms at rest. Vzz is the tensor's principal value of largest size. A coupling is the size of eQVzz/h, for the isotope's tabulated quadrupole moment Q (Stone, IAEA, INDC(NDS)-0833, 2021). A site's number counts its element's sites in the structure's order.", "Spin–orbit coupling is left out, which can move the gradients at and beside Pb, Gd, Au and Te. In our tests it moved some heavy elements' by next to nothing, and Bi's in Bi₂Se₃ by over half.", "The gradient at Gd is less sure than the known error says: in our tests on three metals, Gd's was 0.4 to 1.6 times the measured one.", "We haven't compared a gradient at Pb with measurement, so the known error doesn't cover it.", "The gradients are those of the magnetic state, whose order, uneven filling of the orbitals or slight distortion can give a site a gradient or an asymmetry that the structure's symmetry forbids. Where it makes a site's atoms differ, the largest is given. An NQR line leaves out the hyperfine field of that order, which would split it.", "The remaining notes are on the crystal's structure and ground state.", "Without spin–orbit coupling, the gap in r²SCAN+rVV10 of a compound of Pb, Bi or Po can be far wider than the real one, as it is in PbTe and Bi₂Te₃.", "With spin–orbit coupling a gap in r²SCAN+rVV10 is usually too narrow, so it needn't be nearer the real one than the gap without.", "r²SCAN+rVV10 can choose the wrong magnetic order, or give one to a crystal that really has none."], "caution": "The crystal's structure or ground state is in some doubt; see the notes after the results.", "structure": {"cell": {"a": 4.306, "b": 14.718, "c": 11.225}, "sites": [["Pb", "4c", 0, 0.2276, 0.25], ["Gd", "4a", 0, 0, 0], ["Au", "4c", 0, 0.5303, 0.25], ["Te", "4c", 0, 0.9073, 0.25], ["Te", "8f", 0, 0.353, 0.5568]], "relaxed_in": "r²SCAN+rVV10", "starting_structure": "a calculated one from the Open Quantum Materials Database"}, "values": {"sites": {"Pb": {"Vzz_1e21_V_per_m2": 9.16, "asymmetry": 0.63}, "Gd": {"Vzz_1e21_V_per_m2": -6.36, "asymmetry": 0.54, "isotope": "155Gd", "quadrupole_coupling_size_MHz": 195, "highest_NQR_line_MHz": 102}, "Au": {"Vzz_1e21_V_per_m2": 5.85, "asymmetry": 0.75, "Vzz_axis": "along a", "isotope": "197Au", "quadrupole_coupling_size_MHz": 77.4, "highest_NQR_line_MHz": 42.1}, "Te1": {"Vzz_1e21_V_per_m2": -28.0, "asymmetry": 0.03}, "Te2": {"Vzz_1e21_V_per_m2": 20.6, "asymmetry": 0.02}}}, "ground_state": {"method": "r²SCAN+rVV10", "program": "dft", "energy_above_hull_meV_per_atom": 34, "magnetic_order": "antiferromagnetic", "kind_of_order_is_decided_in_this_method": false}, "notes_on_the_results": {"notes": ["By Löwdin's projections in the DFT code, Au's d orbitals hold 9.74 electrons, and dxy + dx²−y² − (dxz + dyz)/2 − dz² is −0.01, with z along the axis of Vzz. These counts move charge from anions to cations, so they compare only between sites with like neighbours, and to about 0.03 electron. A positive imbalance makes Vzz more positive, but uneven p orbitals, which aren't counted, often outweigh it.", "The gradient at Au is less sure than the known error says. Those of linear gold(I) were 11 to 38% too small, and those of square-planar gold(III) up to 1.9 mm/s off, most of all where the measured one is near zero.", "The remaining notes are on the crystal's structure and ground state.", "The magnetic order is undecided, since the lowest states are too close to rank with confidence.", "The gap depends on the order: in r²SCAN+rVV10 and on the same k-points, another state, with a net moment of 7.0 μB per formula unit, has a gap that is 0.11 eV narrower."]}, "run_times": {"this_property": ["r²SCAN+rVV10 single point with electric field gradients (24 atoms, 60 k-points, spin-polarised): 44 s on 16 vCPUs (Intel Xeon).", "r²SCAN+rVV10 single point (24 atoms, 60 k-points, spin-polarised): 3.5 min on 16 vCPUs (Intel Xeon).", "Together these used 67 vCPU-minutes."]}}